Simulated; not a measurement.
{"material": "amorphous Al₀.₆Ga₀.₄O₁.₅ on SiGe₃", "family": "amorphous insulators on silicon, germanium and other cubic channels", "design": {"channel": "SiGe3", "host": "Al", "guest": "Ga", "share": 0.4, "nitrogen": 0}, "what": "one periodic stack of amorphous Al₀.₆Ga₀.₄O₁.₅ and SiGe₃(001), with two interfaces", "formula": "Al36Ga24Ge64O106Si24", "method": "A stack is periodic, with two abrupt interfaces on SiGe₃(001), and has no native oxide, interlayer, hydrogen or fixed charge. The insulator has just enough extra anions to take the electrons of the faces' cut bonds. The channel is an unstrained, ordered cell of eight atoms, and not a random alloy. The insulator was melted and quenched between the faces by the learned potential PET-MAD, with every mass set to 25 u, under restraints that keep the channel whole, its back bonds free of anions, the anions apart and the film unpolarised. Then r²SCAN relaxed it for up to about eight steps at one k-point, with the channel's inner planes held, and lined up the two sides by the potentials at their atoms. The insulator's edges are medians over 6 cells of the glass alone, which PET-MAD quenched and r²SCAN relaxed. They are from PBE0 with 1/ε∞ of exact exchange, in one snapshot of PET-MAD's zero-point and 300 K vibrations. The channel's edges are HSE06's at r²SCAN's lattice, with the valence edge raised as spin–orbit coupling raises r²SCAN's. The code is our DFT code, but for the channel's lattice and spin–orbit shift and the glass's ε∞, which are VASP's.", "check_against_measurements": {"summary": "This method failed its check, against internal photoemission from one group on 12 channels and photoemission from seven groups on silicon. Between channels, a change in the insulator's conduction edge over the channel's valence edge was 0.68 eV off (root mean square), where 0.5 was allowed and predicting no change gives 0.70. A change of insulator was 0.69 eV off for electrons, against 0.64, and 0.87 for holes, against 0.92. Without silica, both were about twice as far off as predicting no change. Against internal photoemission, the conduction edges of insulators other than silica lay 0.5 eV too low on silicon, on average, and 0.5 eV too high on germanium. Barriers for holes were 0.7 eV too high on average, and Al₂O₃'s and HfO₂'s on silicon 0.9 to 2.3 eV too high. Nine of the alloy channels weren't compared, SiGe among them. The channel's gap, which the barrier for electrons subtracts, is unchecked, as are the density, the permittivity and the bonds.", "properties": {}}, "caveats": ["The potential feels no long-range field, and it sets where the ions near the interface end up, and so the interface's dipole. Melting eight pairs again in r²SCAN moved their mean barriers by up to 0.7 eV, and the standard errors leave that out.", "A stack has a gap if r²SCAN gives it over 0.3 eV at its one k-point. The others are averaged in, and the mean is unsound if they are the majority.", "By our own rule, a cell is partly crystallised if its cations' strongest Bragg peak is over half a perfect crystal's. Glassy ones have 0.15 to 0.4 of it, and some lie between.", "The hybrid's gaps of these glasses can miss those of real films by about 2 eV either way. Silica's is 9.9 eV against a measured 8.9 (Afanas'ev and Stesmans, 2000)."], "this_stack": {"electron_barrier_ev": 1.046, "hole_barrier_ev": 4.224, "r2scan_gap_at_one_k_point_ev": 0.746}, "mean_of_all_stacks": {"electron_barrier_ev": 1.166, "hole_barrier_ev": 4.102, "percent_with_a_gap": 90.0}, "partly_crystallised": false, "strongest_bragg_peak_of_the_cations": 0.142, "mean_atom_of_the_channel_faces": {"bonds_to_insulator_anions": 2.0, "bonds_to_insulator_cations": 0.062, "bonds_along_the_face": 0.0, "share_with_under_four_bonds": 0.188}, "largest_force_left_ev_angstrom": 0.548, "quench_ps": 14.1, "structure_from_learned_potential": {"lattice_angstrom": [[11.229, 0.0, 0.0], [0.0, 11.229, 0.0], [0.0, 0.0, 32.515]], "sites_fractional": [["Ge", 0.0147, 0.0123, 0.4454], ["Ge", 0.2237, 0.2458, 0.4327], ["Ge", 0.9613, 0.4448, 0.435], ["Ge", 0.2498, 0.7371, 0.4426], ["Ge", 0.5325, 0.0533, 0.4291], ["Ge", 0.7542, 0.2412, 0.4135], ["Ge", 0.5331, 0.5108, 0.4282], ["Ge", 0.7351, 0.7427, 0.4224], ["Ge", 0.37, 0.1352, 0.3884], ["Ge", 0.3665, 0.6159, 0.3924], ["Ge", 0.89, 0.1002, 0.385], ["Ge", 0.8823, 0.6169, 0.3897], ["Si", 0.1145, 0.372, 0.3863], ["Si", 0.1339, 0.8758, 0.3951], ["Si", 0.6289, 0.3791, 0.3797], ["Si", 0.6156, 0.8857, 0.3868], ["Si", 0.2496, 0.9971, 0.3484], ["Si", 0.2453, 0.4963, 0.347], ["Si", 0.747, 0.9948, 0.3444], ["Si", 0.7558, 0.5044, 0.3436], ["Ge", 0.9979, 0.2457, 0.3438], ["Ge", 0.0103, 0.7537, 0.3493], ["Ge", 0.497, 0.253, 0.3436], ["Ge", 0.4914, 0.7489, 0.3477], ["Ge", 0.1264, 0.1236, 0.3022], ["Ge", 0.3736, 0.3764, 0.3022], ["Ge", 0.1264, 0.6236, 0.3022], ["Ge", 0.3736, 0.8764, 0.3022], ["Ge", 0.6264, 0.1236, 0.3022], ["Ge", 0.8736, 0.3764, 0.3022], ["Ge", 0.6264, 0.6236, 0.3022], ["Ge", 0.8736, 0.8764, 0.3022], ["Ge", 0.0014, 0.9986, 0.258], ["Ge", 0.2486, 0.2514, 0.258], ["Ge", 0.0014, 0.4986, 0.258], ["Ge", 0.2486, 0.7514, 0.258], ["Ge", 0.5014, 0.9986, 0.258], ["Ge", 0.7486, 0.2514, 0.258], ["Ge", 0.5014, 0.4986, 0.258], ["Ge", 0.7486, 0.7514, 0.258], ["Ge", 0.3736, 0.1236, 0.2149], ["Ge", 0.3736, 0.6236, 0.2149], ["Ge", 0.8736, 0.1236, 0.2149], ["Ge", 0.8736, 0.6236, 0.2149], ["Si", 0.1264, 0.3764, 0.2149], ["Si", 0.1264, 0.8764, 0.2149], ["Si", 0.6264, 0.3764, 0.2149], ["Si", 0.6264, 0.8764, 0.2149], ["Si", 0.2486, 0.9986, 0.1727], ["Si", 0.2486, 0.4986, 0.1727], ["Si", 0.7486, 0.9986, 0.1727], ["Si", 0.7486, 0.4986, 0.1727], ["Ge", 0.0014, 0.2514, 0.1727], ["Ge", 0.0014, 0.7514, 0.1727], ["Ge", 0.5014, 0.2514, 0.1727], ["Ge", 0.5014, 0.7514, 0.1727], ["Ge", 0.1264, 0.1236, 0.1295], ["Ge", 0.3736, 0.3764, 0.1295], ["Ge", 0.1264, 0.6236, 0.1295], ["Ge", 0.3736, 0.8764, 0.1295], ["Ge", 0.6264, 0.1236, 0.1295], ["Ge", 0.8736, 0.3764, 0.1295], ["Ge", 0.6264, 0.6236, 0.1295], ["Ge", 0.8736, 0.8764, 0.1295], ["Ge", 0.0048, 0.9957, 0.0828], ["Ge", 0.2516, 0.2567, 0.0845], ["Ge", 0.0038, 0.4959, 0.0825], ["Ge", 0.2562, 0.7525, 0.0834], ["Ge", 0.5074, 0.994, 0.0831], ["Ge", 0.7592, 0.2435, 0.0865], ["Ge", 0.4959, 0.5039, 0.085], ["Ge", 0.7578, 0.7467, 0.0838], ["Ge", 0.3789, 0.1295, 0.043], ["Ge", 0.3698, 0.622, 0.0359], ["Ge", 0.8798, 0.1214, 0.0386], ["Ge", 0.878, 0.6195, 0.0378], ["Si", 0.1429, 0.3865, 0.0376], ["Si", 0.1437, 0.8852, 0.0393], ["Si", 0.6312, 0.3737, 0.0507], ["Si", 0.6506, 0.8793, 0.0387], ["Si", 0.25, 0.0348, 0.9963], ["Si", 0.2325, 0.511, 0.9819], ["Si", 0.7474, 0.0195, 0.9913], ["Si", 0.7304, 0.4907, 0.0037], ["Ge", 0.0345, 0.2328, 0.0001], ["Ge", 0.041, 0.731, 0.0002], ["Ge", 0.5426, 0.2283, 0.0047], ["Ge", 0.5135, 0.7699, 0.9947], ["O", 0.3588, 0.6784, 0.6604], ["O", 0.4602, 0.4281, 0.8953], ["Ga", 0.1176, 0.4786, 0.6048], ["Al", 0.9119, 0.0161, 0.6205], ["O", 0.6364, 0.6974, 0.697], ["Al", 0.9738, 0.8395, 0.6701], ["O", 0.9649, 0.4478, 0.5896], ["O", 0.5311, 0.466, 0.4795], ["O", 0.3437, 0.006, 0.9604], ["Al", 0.3557, 0.7726, 0.7762], ["Al", 0.3334, 0.0532, 0.6236], ["O", 0.4711, 0.5065, 0.7265], ["O", 0.5155, 0.8455, 0.9472], ["Al", 0.7452, 0.3555, 0.7326], ["O", 0.2523, 0.3381, 0.475], ["Al", 0.4043, 0.0615, 0.7679], ["O", 0.9408, 0.891, 0.8792], ["O", 0.6764, 0.0752, 0.6662], ["O", 0.7769, 0.0506, 0.5942], ["O", 0.5758, 0.7326, 0.5128], ["O", 0.8678, 0.8777, 0.5383], ["Ga", 0.7675, 0.6197, 0.6731], ["O", 0.769, 0.6405, 0.5314], ["O", 0.8991, 0.4941, 0.9118], ["Ga", 0.2496, 0.9439, 0.7071], ["O", 0.3747, 0.9185, 0.7993], ["O", 0.3205, 0.714, 0.553], ["O", 0.3674, 0.4723, 0.9613], ["O", 0.0679, 0.2855, 0.7034], ["Al", 0.7695, 0.5539, 0.884], ["Al", 0.5201, 0.263, 0.8044], ["O", 0.7867, 0.0217, 0.8418], ["O", 0.0831, 0.2492, 0.7783], ["O", 0.3669, 0.2774, 0.8348], ["O", 0.7988, 0.3776, 0.5345], ["Al", 0.3172, 0.9159, 0.8503], ["Al", 0.1906, 0.2481, 0.6709], ["O", 0.6472, 0.6192, 0.4408], ["O", 0.0194, 0.9837, 0.8087], ["O", 0.4946, 0.6951, 0.7888], ["Ga", 0.1233, 0.0953, 0.7882], ["O", 0.7711, 0.6082, 0.6158], ["O", 0.9128, 0.9883, 0.6742], ["Al", 0.2616, 0.9399, 0.5613], ["O", 0.246, 0.0938, 0.6665], ["O", 0.8035, 0.3847, 0.9817], ["Ga", 0.3762, 0.7458, 0.6086], ["O", 0.961, 0.8607, 0.6152], ["O", 0.6271, 0.8547, 0.8499], ["Ga", 0.5727, 0.5458, 0.7715], ["O", 0.0564, 0.3502, 0.8692], ["O", 0.2079, 0.0747, 0.8394], ["O", 0.1245, 0.1309, 0.4479], ["O", 0.3089, 0.8985, 0.6133], ["O", 0.4571, 0.0596, 0.4753], ["Ga", 0.8798, 0.5677, 0.5677], ["O", 0.1682, 0.4602, 0.9377], ["O", 0.4877, 0.4601, 0.8138], ["Ga", 0.1771, 0.3481, 0.7448], ["Al", 0.3064, 0.4185, 0.9104], ["O", 0.1276, 0.8323, 0.6829], ["Ga", 0.526, 0.7233, 0.8462], ["Al", 0.0721, 0.9717, 0.8598], ["Ga", 0.6113, 0.5981, 0.5985], ["O", 0.1859, 0.5039, 0.5486], ["O", 0.0152, 0.1087, 0.601], ["Al", 0.1265, 0.1962, 0.5834], ["O", 0.4198, 0.23, 0.7611], ["O", 0.8082, 0.9895, 0.9479], ["O", 0.5913, 0.4819, 0.5583], ["O", 0.0134, 0.6721, 0.554], ["Al", 0.3313, 0.4313, 0.8249], ["O", 0.1374, 0.8634, 0.5444], ["Al", 0.9514, 0.248, 0.7416], ["Al", 0.2263, 0.6901, 0.8581], ["O", 0.9852, 0.7812, 0.954], ["Ga", 0.5298, 0.0438, 0.5245], ["Ga", 0.6342, 0.2335, 0.9053], ["O", 0.8454, 0.8166, 0.7965], ["O", 0.1682, 0.642, 0.984], ["O", 0.7982, 0.2177, 0.9092], ["Al", 0.8581, 0.5125, 0.7931], ["Ga", 0.7954, 0.8292, 0.8501], ["O", 0.0836, 0.6536, 0.8827], ["Ga", 0.6301, 0.3793, 0.6558], ["O", 0.7911, 0.8085, 0.4656], ["O", 0.7679, 0.4807, 0.8359], ["O", 0.235, 0.6914, 0.8019], ["Al", 0.8688, 0.9785, 0.7875], ["O", 0.4835, 0.0944, 0.627], ["Ga", 0.5263, 0.1084, 0.6838], ["Ga", 0.495, 0.6188, 0.6843], ["O", 0.7568, 0.9397, 0.744], ["O", 0.1578, 0.5906, 0.7218], ["O", 0.4432, 0.015, 0.7174], ["Ga", 0.8053, 0.0338, 0.5371], ["Al", 0.6439, 0.1249, 0.6117], ["O", 0.9987, 0.5742, 0.7945], ["Al", 0.1397, 0.5892, 0.7742], ["Al", 0.8538, 0.3534, 0.9323], ["Al", 0.4419, 0.3447, 0.7242], ["O", 0.0088, 0.419, 0.4873], ["O", 0.8293, 0.7004, 0.8841], ["O", 0.4106, 0.9321, 0.5404], ["O", 0.3753, 0.7653, 0.8641], ["Al", 0.9705, 0.7501, 0.9033], ["O", 0.2921, 0.332, 0.7031], ["O", 0.8739, 0.3816, 0.7618], ["O", 0.1727, 0.3095, 0.6203], ["O", 0.6501, 0.1548, 0.442], ["O", 0.5316, 0.0966, 0.8051], ["O", 0.609, 0.6042, 0.87], ["O", 0.8427, 0.341, 0.444], ["Al", 0.4289, 0.7855, 0.5185], ["O", 0.3698, 0.7993, 0.4688], ["O", 0.239, 0.0512, 0.7515], ["O", 0.6148, 0.3545, 0.7627], ["O", 0.8731, 0.7342, 0.696], ["O", 0.1436, 0.1242, 0.981], ["O", 0.7382, 0.4577, 0.6899], ["O", 0.6668, 0.9543, 0.5203], ["O", 0.0262, 0.098, 0.8914], ["O", 0.2686, 0.5194, 0.8653], ["Ga", 0.7668, 0.7672, 0.7451], ["O", 0.2335, 0.4534, 0.7831], ["Al", 0.733, 0.8017, 0.5159], ["O", 0.2533, 0.0952, 0.5775], ["Al", 0.537, 0.452, 0.943], ["O", 0.0814, 0.2745, 0.5389], ["Al", 0.9953, 0.8248, 0.5634], ["O", 0.8786, 0.1509, 0.5107], ["O", 0.996, 0.2794, 0.9481], ["Al", 0.9258, 0.2962, 0.5203], ["O", 0.1781, 0.8553, 0.8644], ["O", 0.5324, 0.2781, 0.6861], ["Ga", 0.6253, 0.5707, 0.5094], ["O", 0.7355, 0.604, 0.7658], ["O", 0.6761, 0.2848, 0.6141], ["O", 0.605, 0.2833, 0.8511], ["O", 0.5434, 0.2909, 0.9528], ["O", 0.5426, 0.512, 0.6421], ["O", 0.9155, 0.0964, 0.7542], ["O", 0.3126, 0.8008, 0.726], ["Ga", 0.6163, 0.0218, 0.8458], ["Al", 0.2035, 0.6787, 0.6812], ["O", 0.1684, 0.6597, 0.4802], ["O", 0.5959, 0.1682, 0.5556], ["O", 0.2522, 0.256, 0.9061], ["O", 0.6803, 0.4283, 0.9097], ["Al", 0.3119, 0.1648, 0.8668], ["Al", 0.5876, 0.4438, 0.8597], ["Ga", 0.6628, 0.3286, 0.5583], ["Al", 0.4688, 0.9866, 0.9281], ["Ga", 0.8629, 0.0611, 0.8998], ["Al", 0.0891, 0.2405, 0.9047], ["O", 0.3855, 0.0251, 0.8815], ["O", 0.6191, 0.5504, 0.9768], ["O", 0.5337, 0.7368, 0.5982], ["O", 0.8106, 0.2319, 0.7086], ["Al", 0.1531, 0.3931, 0.5119], ["O", 0.5915, 0.0697, 0.9016], ["Ga", 0.0568, 0.4936, 0.893], ["O", 0.6261, 0.1004, 0.9858], ["Al", 0.1695, 0.6635, 0.5354], ["Ga", 0.7995, 0.0636, 0.7071], ["O", 0.1513, 0.6112, 0.634]]}, "structure_after_r2scan": {"lattice_angstrom": [[11.229, 0.0, 0.0], [0.0, 11.229, 0.0], [0.0, 0.0, 32.515]], "sites_fractional": [["Ge", 0.0115, 0.0276, 0.4769], ["Ge", 0.2186, 0.2419, 0.4377], ["Ge", 0.9637, 0.44, 0.4344], ["Ge", 0.2559, 0.7365, 0.4473], ["Ge", 0.5327, 0.0463, 0.4304], ["Ge", 0.7634, 0.2231, 0.4181], ["Ge", 0.5361, 0.5036, 0.4301], ["Ge", 0.7339, 0.739, 0.4244], ["Ge", 0.3691, 0.133, 0.3914], ["Ge", 0.3691, 0.6162, 0.3925], ["Ge", 0.9049, 0.0799, 0.3875], ["Ge", 0.8779, 0.6126, 0.3912], ["Si", 0.1166, 0.3634, 0.3878], ["Si", 0.1296, 0.8768, 0.3929], ["Si", 0.6368, 0.3688, 0.3829], ["Si", 0.6189, 0.8813, 0.3876], ["Si", 0.2489, 0.9985, 0.3482], ["Si", 0.2432, 0.4951, 0.3477], ["Si", 0.7491, 0.9952, 0.3452], ["Si", 0.7533, 0.5002, 0.3443], ["Ge", 0.9944, 0.2399, 0.3451], ["Ge", 0.0079, 0.7494, 0.3492], ["Ge", 0.4962, 0.252, 0.3452], ["Ge", 0.4932, 0.7496, 0.3475], ["Ge", 0.1264, 0.1236, 0.3022], ["Ge", 0.3736, 0.3764, 0.3022], ["Ge", 0.1264, 0.6236, 0.3022], ["Ge", 0.3736, 0.8764, 0.3022], ["Ge", 0.6264, 0.1236, 0.3022], ["Ge", 0.8736, 0.3764, 0.3022], ["Ge", 0.6264, 0.6236, 0.3022], ["Ge", 0.8736, 0.8764, 0.3022], ["Ge", 0.0014, 0.9986, 0.258], ["Ge", 0.2486, 0.2514, 0.258], ["Ge", 0.0014, 0.4986, 0.258], ["Ge", 0.2486, 0.7514, 0.258], ["Ge", 0.5014, 0.9986, 0.258], ["Ge", 0.7486, 0.2514, 0.258], ["Ge", 0.5014, 0.4986, 0.258], ["Ge", 0.7486, 0.7514, 0.258], ["Ge", 0.3736, 0.1236, 0.2149], ["Ge", 0.3736, 0.6236, 0.2149], ["Ge", 0.8736, 0.1236, 0.2149], ["Ge", 0.8736, 0.6236, 0.2149], ["Si", 0.1264, 0.3764, 0.2149], ["Si", 0.1264, 0.8764, 0.2149], ["Si", 0.6264, 0.3764, 0.2149], ["Si", 0.6264, 0.8764, 0.2149], ["Si", 0.2486, 0.9986, 0.1727], ["Si", 0.2486, 0.4986, 0.1727], ["Si", 0.7486, 0.9986, 0.1727], ["Si", 0.7486, 0.4986, 0.1727], ["Ge", 0.0014, 0.2514, 0.1727], ["Ge", 0.0014, 0.7514, 0.1727], ["Ge", 0.5014, 0.2514, 0.1727], ["Ge", 0.5014, 0.7514, 0.1727], ["Ge", 0.1264, 0.1236, 0.1295], ["Ge", 0.3736, 0.3764, 0.1295], ["Ge", 0.1264, 0.6236, 0.1295], ["Ge", 0.3736, 0.8764, 0.1295], ["Ge", 0.6264, 0.1236, 0.1295], ["Ge", 0.8736, 0.3764, 0.1295], ["Ge", 0.6264, 0.6236, 0.1295], ["Ge", 0.8736, 0.8764, 0.1295], ["Ge", 0.0011, 0.9984, 0.0838], ["Ge", 0.2475, 0.2598, 0.0854], ["Ge", 0.998, 0.4992, 0.0832], ["Ge", 0.2517, 0.7556, 0.0836], ["Ge", 0.5034, 0.9966, 0.0841], ["Ge", 0.7545, 0.2466, 0.0872], ["Ge", 0.4905, 0.5086, 0.0864], ["Ge", 0.7529, 0.7492, 0.0841], ["Ge", 0.3721, 0.1303, 0.0445], ["Ge", 0.3605, 0.6203, 0.0365], ["Ge", 0.8724, 0.1227, 0.0399], ["Ge", 0.8669, 0.6186, 0.0378], ["Si", 0.1345, 0.3885, 0.0387], ["Si", 0.1342, 0.8856, 0.0398], ["Si", 0.6217, 0.3758, 0.0529], ["Si", 0.6417, 0.8804, 0.0393], ["Si", 0.2379, 0.0374, 0.9992], ["Si", 0.2182, 0.5146, 0.9848], ["Si", 0.7355, 0.0231, 0.9946], ["Si", 0.7157, 0.4891, 0.0047], ["Ge", 0.0236, 0.2363, 0.0029], ["Ge", 0.0262, 0.7341, 0.0018], ["Ge", 0.5313, 0.233, 0.0071], ["Ge", 0.4985, 0.7741, 0.9973], ["O", 0.3507, 0.7071, 0.6688], ["O", 0.4371, 0.4273, 0.8966], ["Ga", 0.112, 0.4914, 0.6068], ["Al", 0.898, 0.0284, 0.6232], ["O", 0.6192, 0.7045, 0.6994], ["Al", 0.9533, 0.8472, 0.6713], ["O", 0.9506, 0.4913, 0.6035], ["O", 0.5312, 0.4581, 0.4814], ["O", 0.3274, 0.0121, 0.9618], ["Al", 0.3279, 0.7755, 0.7793], ["Al", 0.308, 0.052, 0.6239], ["O", 0.4488, 0.51, 0.7272], ["O", 0.4958, 0.8489, 0.9497], ["Al", 0.719, 0.3605, 0.7318], ["O", 0.2509, 0.34, 0.4788], ["Al", 0.3782, 0.0664, 0.7696], ["O", 0.9128, 0.8909, 0.8809], ["O", 0.6499, 0.0759, 0.6672], ["O", 0.764, 0.0608, 0.5953], ["O", 0.5761, 0.7273, 0.5205], ["O", 0.848, 0.8773, 0.5428], ["Ga", 0.7458, 0.6266, 0.6721], ["O", 0.7753, 0.6361, 0.5288], ["O", 0.8769, 0.4933, 0.9133], ["Ga", 0.2268, 0.9604, 0.7082], ["O", 0.3486, 0.9215, 0.8011], ["O", 0.2677, 0.7395, 0.5534], ["O", 0.3496, 0.4734, 0.9624], ["O", 0.0435, 0.283, 0.7053], ["Al", 0.7463, 0.5524, 0.8854], ["Al", 0.497, 0.2669, 0.8045], ["O", 0.7602, 0.0235, 0.843], ["O", 0.0539, 0.2502, 0.7809], ["O", 0.3407, 0.2784, 0.8356], ["O", 0.7909, 0.3377, 0.5345], ["Al", 0.2894, 0.9191, 0.8518], ["Al", 0.1635, 0.2538, 0.6706], ["O", 0.6457, 0.6165, 0.4458], ["O", 0.9912, 0.9835, 0.8103], ["O", 0.4665, 0.6967, 0.7905], ["Ga", 0.0942, 0.0964, 0.7906], ["O", 0.7384, 0.6323, 0.615], ["O", 0.8882, 0.993, 0.6763], ["Al", 0.2432, 0.9404, 0.5601], ["O", 0.2238, 0.1001, 0.6675], ["O", 0.7871, 0.3833, 0.9822], ["Ga", 0.3087, 0.7286, 0.6124], ["O", 0.9511, 0.8739, 0.6165], ["O", 0.5994, 0.8577, 0.8523], ["Ga", 0.5473, 0.5481, 0.7731], ["O", 0.0319, 0.3499, 0.8723], ["O", 0.1829, 0.0737, 0.8415], ["O", 0.1027, 0.1521, 0.4601], ["O", 0.2736, 0.8994, 0.614], ["O", 0.4471, 0.0567, 0.475], ["Ga", 0.8708, 0.5946, 0.5724], ["O", 0.1492, 0.463, 0.9403], ["O", 0.4623, 0.4606, 0.8149], ["Ga", 0.1549, 0.339, 0.7472], ["Al", 0.2845, 0.4195, 0.9121], ["O", 0.1062, 0.8459, 0.6853], ["Ga", 0.4994, 0.7253, 0.8478], ["Al", 0.0442, 0.9708, 0.8613], ["Ga", 0.5794, 0.6058, 0.5961], ["O", 0.1707, 0.5024, 0.55], ["O", 0.0023, 0.1288, 0.6102], ["Al", 0.11, 0.2023, 0.584], ["O", 0.3943, 0.235, 0.7619], ["O", 0.7907, 0.9915, 0.9503], ["O", 0.5934, 0.4819, 0.5586], ["O", 0.0107, 0.6917, 0.5557], ["Al", 0.3052, 0.432, 0.8258], ["O", 0.1002, 0.9255, 0.5404], ["Al", 0.9232, 0.2504, 0.7427], ["Al", 0.2, 0.6914, 0.86], ["O", 0.9644, 0.7796, 0.9556], ["Ga", 0.5128, 0.0391, 0.5249], ["Ga", 0.6129, 0.2379, 0.9063], ["O", 0.8135, 0.8182, 0.7977], ["O", 0.153, 0.6451, 0.9856], ["O", 0.777, 0.2189, 0.9104], ["Al", 0.8313, 0.5147, 0.794], ["Ga", 0.7677, 0.829, 0.8517], ["O", 0.0589, 0.6543, 0.8847], ["Ga", 0.6018, 0.3853, 0.6547], ["O", 0.7841, 0.8122, 0.4672], ["O", 0.7424, 0.4818, 0.837], ["O", 0.2083, 0.6914, 0.8041], ["Al", 0.8389, 0.9801, 0.7889], ["O", 0.459, 0.0933, 0.6278], ["Ga", 0.4986, 0.1114, 0.6838], ["Ga", 0.4781, 0.6249, 0.6863], ["O", 0.7288, 0.9416, 0.7448], ["O", 0.1343, 0.6045, 0.7234], ["O", 0.4132, 0.0196, 0.7184], ["Ga", 0.7864, 0.0328, 0.5387], ["Al", 0.6218, 0.1256, 0.6124], ["O", 0.9723, 0.5753, 0.7959], ["Al", 0.113, 0.5899, 0.7753], ["Al", 0.8398, 0.3504, 0.9337], ["Al", 0.4168, 0.3483, 0.7243], ["O", 0.0053, 0.4279, 0.4879], ["O", 0.8029, 0.7002, 0.886], ["O", 0.3977, 0.9324, 0.5442], ["O", 0.3484, 0.7672, 0.8657], ["Al", 0.9445, 0.7501, 0.9051], ["O", 0.266, 0.3345, 0.7042], ["O", 0.8469, 0.3853, 0.762], ["O", 0.155, 0.3221, 0.6207], ["O", 0.6547, 0.1424, 0.4465], ["O", 0.506, 0.0997, 0.806], ["O", 0.583, 0.6061, 0.8711], ["O", 0.8603, 0.3157, 0.4511], ["Al", 0.4243, 0.7739, 0.533], ["O", 0.3738, 0.7734, 0.4791], ["O", 0.2131, 0.0604, 0.7542], ["O", 0.59, 0.3555, 0.7631], ["O", 0.8522, 0.7392, 0.6961], ["O", 0.1316, 0.1274, 0.9845], ["O", 0.711, 0.4639, 0.6892], ["O", 0.6524, 0.953, 0.5212], ["O", 0.0023, 0.0966, 0.8934], ["O", 0.2441, 0.5193, 0.8668], ["Ga", 0.7376, 0.7699, 0.7447], ["O", 0.2064, 0.4533, 0.784], ["Al", 0.7248, 0.8, 0.5168], ["O", 0.2362, 0.1017, 0.5782], ["Al", 0.5157, 0.4527, 0.9443], ["O", 0.0605, 0.2762, 0.5392], ["Al", 0.9865, 0.8441, 0.5639], ["O", 0.8936, 0.1225, 0.5072], ["O", 0.9796, 0.2775, 0.9505], ["Al", 0.9154, 0.2875, 0.5088], ["O", 0.1515, 0.8566, 0.8667], ["O", 0.507, 0.2828, 0.6861], ["Ga", 0.6272, 0.5692, 0.5086], ["O", 0.7084, 0.6058, 0.7678], ["O", 0.65, 0.2861, 0.6149], ["O", 0.5809, 0.285, 0.8517], ["O", 0.5246, 0.2923, 0.9548], ["O", 0.5189, 0.5234, 0.6422], ["O", 0.8843, 0.1005, 0.7568], ["O", 0.2757, 0.8111, 0.7308], ["Ga", 0.5905, 0.0252, 0.847], ["Al", 0.1994, 0.7073, 0.6914], ["O", 0.154, 0.6557, 0.478], ["O", 0.5788, 0.1626, 0.5567], ["O", 0.23, 0.2559, 0.9075], ["O", 0.6553, 0.43, 0.9101], ["Al", 0.289, 0.1655, 0.8679], ["Al", 0.563, 0.4457, 0.8607], ["Ga", 0.6501, 0.323, 0.5583], ["Al", 0.4479, 0.9875, 0.9289], ["Ga", 0.8385, 0.0618, 0.9016], ["Al", 0.0681, 0.2383, 0.9064], ["O", 0.3628, 0.0258, 0.8827], ["O", 0.603, 0.5473, 0.9783], ["O", 0.4657, 0.7199, 0.5889], ["O", 0.7839, 0.2349, 0.7092], ["Al", 0.1426, 0.3892, 0.5131], ["O", 0.5693, 0.073, 0.9031], ["Ga", 0.0369, 0.4941, 0.8958], ["O", 0.6191, 0.1092, 0.9894], ["Al", 0.1491, 0.6527, 0.532], ["Ga", 0.7718, 0.0666, 0.7082], ["O", 0.1761, 0.6276, 0.6322]]}, "definitions": "The barrier for holes is the channel's valence edge less the insulator's, and that for electrons is the insulator's conduction edge less the channel's. By our own rule, the glass's valence edge passes over one filled level for every 20 anions, which in oxides usually puts it 0.2 to 0.7 eV under the highest, and with nitrogen can put it further. Its conduction edge passes over up to as many empty levels that are spread over fewer than ten atoms.", "run_times": ["r²SCAN and HSE06 on the channel's crystal in our DFT code (8 atoms): 227 s on 16 vCPUs (AMD EPYC).", "melt, quench and vibrations of the glass with PET-MAD, 6 runs (125 atoms): 2,132 to 4,314 s each on 4 vCPUs (AMD EPYC).", "r²SCAN relaxation of the glass in our DFT code, 6 runs (125 atoms): 94 to 353 s each on 16 vCPUs (AMD EPYC, Intel Xeon).", "levels of the glass in our DFT code, once with HSE06 and twice with dielectric-dependent PBE0, 6 runs (125 atoms): 272 to 484 s each on 16 vCPUs (AMD EPYC, Intel Xeon).", "melt and quench of the insulator on the channel with PET-MAD, 10 runs (254 atoms): 808 to 1,592 s each on 16 vCPUs (AMD EPYC, Intel Xeon).", "r²SCAN relaxation of the stack in our DFT code, 10 runs (254 atoms): 238 to 955 s each on 16 vCPUs (AMD EPYC, Intel Xeon)."]}